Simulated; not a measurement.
{"material": "amorphous Si₂₉Se₄₀Te₃₁", "family": "selector and phase-change alloys", "design": {"base": "Te", "second": "Se", "second_percent": 40, "third": "Si", "third_percent": 29, "fourth": null, "fourth_percent": 0}, "nominal_atomic_percent": {"Se": 40.0, "Si": 29.0, "Te": 31.0}, "method": "One cell of this glass, which learned potentials quenched from the melt and DFT then relaxed. One cell's values scatter about the glass's. The melts were cooled under a load, which was chosen to bring six trial glasses near their measured densities. So fast a quench leaves more disorder than a real glass has, and the composition may really crystallise or unmix. VASP then calculated the cells in r²SCAN+rVV10 at one k-point, without spin. A cell counts as relaxed if no force is over 0.15 eV/Å. A learned potential proposes how the ions follow a strain or a field, and directions in which it slides are pinned. That can leave one cell's modulus a fifth too high. The moduli are Voigt's averages, an upper bound. Neighbours are counted within 0.4 Å of the sum of their covalent radii but not across four-membered rings, and their means are over the atoms. The mean bond length averages each kind of bond's median. The formation energy is from the elements' crystals and molecules, whose runs had their own cutoff and k-meshes, with no correction. The electrons' responses are plain r²SCAN's. The spectrum is of independent electrons on a finer mesh, with the empty bands raised by HSE06's shift. Tauc's line is fitted where α is 100,000 to 400,000 per cm. The index is at 1550 nm, from that spectrum alone. The index leaves out the defects' absorption, below the Tauc gap or under 0.25 eV in r²SCAN. A nearly gapless cell's index can be a fifth from the others'.", "check_against_measurements": {"summary": "Against measurements on chalcogenide films and glasses, this method's mean error, and its root-mean-square error in a change, were: density 3% low and 4% (32 cases, and 1 with no value); Young's modulus 14% low and 20% (32 cases); index 7% high and 11% (18 cases); dielectric constant κ 4% high and 24% (8 cases, and 2 with no value); Tauc gap 22% low and 29% (27 cases). Over amorphous materials of all sorts, they were 1% high and 2% for 50 bond lengths, and 1% high and 13% for 53 coordination numbers. Between like materials the Tauc gap did no better than predicting no change. There were too few cases to judge dielectric constant κ. No formation energy or thermal conductivity was compared.", "properties": {"density": {"bar": "met", "least_change_taken_as_resolved": "10%"}, "Young's modulus": {"bar": "missed, with an error in a change of 20%, against a bar of 13% and 44% for predicting no change", "least_change_taken_as_resolved": "22%"}, "refractive index": {"bar": "missed, with an error in a change of 11%, against a bar of 3.5% and 22% for predicting no change", "least_change_taken_as_resolved": "13%"}, "mean bond length": {"bar": "missed, with an error in a change of 2.7% among films, against a bar of 2% and 22% for predicting no change", "least_change_taken_as_resolved": "4%"}, "mean coordination number": {"bar": "missed, with an error in a change of 13% (15% among films), against a bar of 10% and 69% for predicting no change", "least_change_taken_as_resolved": "17%"}}, "failed": {"Tauc gap, between like materials": "an error in a change of 29%, against a bar of 9% and 24% for predicting no change"}}, "atoms_in_the_cell": {"Se": 40, "Si": 29, "Te": 31}, "density_g_per_cm3": 3.764, "youngs_modulus_gpa": 11.147, "mean_coordination": 2.6, "mean_bond_length_angstrom": 2.409, "formation_energy_ev_per_atom": -0.232, "static_dielectric_constant": 6.98, "refractive_index": 2.368, "tauc_gap_ev": 1.729, "bulk_modulus_gpa": 9.981, "shear_modulus_gpa": 4.242, "electronic_dielectric_constant": 5.531, "hse06_gap_between_levels_at_gamma_ev": 1.513, "failures": [], "structure_from_the_learned_potential": {"cubic_cell_side_angstrom": 15.205, "positions_angstrom": {"Se": [[2.865, 8.177, 9.468], [12.449, 11.226, 0.798], [7.116, 7.001, 13.401], [5.985, 13.315, 4.703], [10.993, 5.604, 7.815], [6.27, 8.128, 10.218], [0.557, 7.295, 12.42], [11.951, 2.479, 6.374], [4.675, 5.183, 8.208], [6.368, 12.573, 12.178], [3.957, 5.7, 12.152], [9.375, 12.865, 2.588], [2.598, 7.434, 0.55], [11.995, 8.615, 5.672], [0.605, 10.301, 14.597], [5.048, 10.568, 7.259], [1.274, 5.062, 9.615], [12.393, 14.043, 8.054], [2.048, 3.272, 6.21], [9.158, 6.703, 4.774], [0.246, 10.912, 10.661], [11.998, 0.468, 3.16], [10.005, 7.87, 10.925], [3.065, 13.648, 6.632], [12.158, 12.19, 4.731], [9.54, 14.923, 5.564], [2.534, 5.061, 3.042], [10.17, 1.672, 9.675], [7.374, 10.134, 4.278], [12.32, 1.066, 12.354], [5.571, 7.498, 5.694], [1.879, 7.055, 6.241], [14.124, 13.14, 12.996], [8.249, 4.879, 10.382], [9.289, 3.039, 3.811], [8.675, 8.749, 7.589], [8.599, 0.342, 13.058], [11.483, 14.46, 15.066], [12.721, 9.634, 12.484], [11.89, 10.694, 8.953]], "Si": [[4.322, 3.698, 6.501], [7.928, 6.969, 11.254], [14.586, 10.939, 12.76], [5.623, 13.958, 10.508], [12.15, 2.463, 10.538], [2.885, 12.053, 3.044], [5.201, 12.804, 6.812], [13.476, 9.753, 10.334], [4.072, 14.946, 1.107], [10.713, 1.498, 4.725], [13.578, 13.074, 6.318], [3.734, 13.734, 4.442], [10.343, 0.288, 11.509], [10.85, 13.892, 3.997], [2.66, 6.267, 8.225], [13.37, 13.148, 15.156], [7.714, 8.265, 5.55], [1.847, 8.513, 13.871], [13.135, 9.475, 7.454], [1.058, 6.032, 1.565], [8.495, 13.252, 12.688], [2.208, 6.614, 11.005], [13.282, 0.802, 7.262], [10.27, 7.431, 6.644], [5.293, 9.708, 5.153], [5.25, 7.591, 12.194], [10.561, 12.545, 0.664], [1.401, 5.136, 5.046], [10.315, 5.795, 10.006]], "Te": [[3.064, 0.644, 3.252], [0.355, 12.08, 3.129], [8.73, 11.518, 14.497], [14.984, 15.062, 5.673], [13.994, 7.709, 9.006], [5.71, 1.121, 11.399], [5.407, 1.584, 7.247], [6.687, 1.685, 4.706], [12.148, 4.815, 11.428], [10.935, 4.656, 2.467], [3.507, 1.966, 9.922], [3.282, 9.652, 3.67], [6.562, 0.106, 0.957], [10.24, 13.074, 10.907], [14.235, 2.467, 0.885], [4.043, 12.452, 0.838], [5.657, 4.224, 4.418], [15.024, 11.017, 6.726], [0.429, 4.485, 14.847], [2.904, 0.847, 14.37], [1.66, 15.136, 10.299], [6.538, 2.778, 0.275], [14.424, 7.151, 2.884], [6.984, 13.68, 8.381], [3.79, 3.245, 0.118], [3.343, 12.914, 10.315], [14.241, 2.245, 9.102], [3.94, 9.6, 12.982], [0.034, 14.142, 1.324], [11.684, 3.316, 0.253], [14.14, 4.981, 4.57]]}}, "structure_relaxed_by_dft": {"cubic_cell_side_angstrom": 15.179, "positions_angstrom": {"Se": [[2.855, 8.13, 9.413], [12.53, 11.28, 0.802], [7.09, 6.826, 13.358], [5.959, 13.246, 4.74], [11.118, 5.667, 7.842], [6.233, 8.107, 10.227], [0.531, 7.348, 12.393], [11.825, 2.446, 6.381], [4.595, 5.061, 8.182], [6.339, 12.581, 12.233], [3.898, 5.662, 12.136], [9.378, 12.768, 2.546], [2.562, 7.429, 0.583], [11.981, 8.583, 5.643], [0.678, 10.366, 14.55], [5.013, 10.562, 7.36], [1.212, 5.042, 9.633], [12.372, 14.026, 8.008], [2.005, 3.181, 6.176], [9.105, 6.688, 4.81], [0.25, 11.024, 10.608], [11.894, 0.472, 3.171], [9.986, 7.839, 10.97], [3.02, 13.643, 6.622], [12.148, 12.153, 4.711], [9.444, 14.81, 5.552], [2.476, 4.933, 3.0], [10.141, 1.672, 9.609], [7.304, 10.098, 4.361], [12.33, 1.012, 12.248], [5.512, 7.487, 5.834], [1.809, 6.963, 6.202], [14.161, 13.208, 12.996], [8.237, 4.887, 10.22], [9.204, 3.07, 3.893], [8.69, 8.725, 7.64], [8.62, 0.334, 13.017], [11.473, 14.499, 15.06], [12.731, 9.718, 12.453], [11.845, 10.675, 8.904]], "Si": [[4.285, 3.599, 6.453], [7.905, 6.921, 11.211], [14.608, 11.008, 12.728], [5.649, 13.941, 10.516], [12.122, 2.455, 10.473], [2.9, 12.094, 3.036], [5.146, 12.791, 6.85], [13.474, 9.826, 10.3], [4.153, 15.023, 1.095], [10.577, 1.462, 4.742], [13.56, 13.061, 6.282], [3.731, 13.754, 4.441], [10.32, 0.282, 11.437], [10.799, 13.837, 3.99], [2.606, 6.197, 8.195], [13.398, 13.234, 15.156], [7.661, 8.234, 5.635], [1.832, 8.504, 13.879], [13.105, 9.462, 7.422], [1.028, 5.96, 1.528], [8.485, 13.229, 12.653], [2.17, 6.612, 10.98], [13.235, 0.82, 7.216], [10.261, 7.418, 6.645], [5.234, 9.69, 5.263], [5.228, 7.514, 12.198], [10.61, 12.542, 0.643], [1.337, 5.037, 5.007], [10.317, 5.799, 9.985]], "Te": [[3.145, 0.716, 3.262], [0.371, 12.123, 3.131], [8.823, 11.469, 14.421], [14.95, 15.064, 5.622], [14.028, 7.76, 9.002], [5.657, 1.134, 11.395], [5.418, 1.517, 7.221], [6.734, 1.648, 4.702], [12.056, 4.763, 11.479], [10.994, 4.593, 2.556], [3.449, 1.898, 9.889], [3.214, 9.712, 3.778], [6.656, 0.204, 0.946], [10.15, 13.053, 10.791], [14.223, 2.409, 0.771], [4.079, 12.506, 0.841], [5.643, 4.189, 4.414], [15.005, 11.001, 6.717], [0.444, 4.454, 14.757], [2.935, 0.975, 14.377], [1.709, 15.059, 10.565], [6.682, 2.784, 15.071], [14.377, 7.051, 2.882], [6.991, 13.627, 8.388], [3.999, 3.313, 0.152], [3.375, 12.903, 10.12], [14.186, 2.323, 9.007], [3.953, 9.538, 12.986], [0.058, 14.244, 1.395], [11.652, 3.288, 0.281], [14.054, 4.825, 4.488]]}}, "run_times": ["melt and quench on a learned NEP in LAMMPS, and an anneal on PET-MAD-S 1.6, 6 runs (100 atoms): 883 to 1,021 s each on 4 vCPUs (AMD EPYC).", "r²SCAN+rVV10 relaxation in VASP, 6 runs (100 atoms): 470 to 5,149 s each on 16 vCPUs (AMD EPYC, Intel Xeon).", "r²SCAN response to a field in VASP, 4 runs (100 atoms): 2,317 to 3,866 s each on 16 vCPUs (AMD EPYC).", "r²SCAN+rVV10 force constants in VASP, 4 runs (100 atoms): 664 to 833 s each on 16 vCPUs (AMD EPYC, Intel Xeon).", "r²SCAN+rVV10 elastic constants in VASP, 6 runs (100 atoms): 1,077 to 2,257 s each on 16 vCPUs (AMD EPYC, Intel Xeon).", "HSE06 levels in VASP, 4 runs (100 atoms): 177 to 323 s each on 16 vCPUs (AMD EPYC).", "r²SCAN optical spectrum in VASP, 4 runs (100 atoms): 586 to 946 s each on 16 vCPUs (AMD EPYC)."]}